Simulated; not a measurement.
{"step": "CO* → C* + O*", "covered_by": "N*, 19 in the cell, or 13.9 a nm²", "face": "γ-TiAl(110)", "about": "Part of a network of reactions for the thermal atomic layer deposition of TiAl on itself. The slab was cut from the crystal at rev-vdW-DF2's lattice (a = 2.808, c = 4.064 Å), and is 8.4 Å thick, with its lowest 57% of atoms held and Al outermost. Its indices are those of the usual four-atom cell, whose a is √2 times that one. In rev-vdW-DF2 it had the lowest surface energy, by only 1 to 3%, of 8 endings of 5 low-index faces that aren't polar, each in its smallest cell, at chemical potentials midway between those of the film's equilibria with its two neighbouring solids. In rev-vdW-DF2's tests of this slab with Cl, CO and an adatom, a finer k-mesh than the energies' moved an energy of adsorption by up to 0.02 eV (1.3%), a wider cell (where the site was the same) by 0.02 eV (1.4%), and more held layers by 0.09 eV (6.0%), where the percentages are of those energies' mean size. The film is taken to be this form of the crystal, though it may grow in another, or be amorphous. The clean slab has no moment in rev-vdW-DF2, but r²SCAN+rVV10 has a magnetic state that is 5 meV an atom lower, which isn't used.", "method": "Plane-wave PAW DFT in our DFT code. rev-vdW-DF2 made the structures and vibrations, from starts that learned potentials proposed, and r²SCAN+rVV10, optB88-vdW and RPBE are single points on those structures. optB88-vdW is close kin to rev-vdW-DF2, so their agreement shows little. RPBE has no dispersion, so it binds large fragments too weakly, to the slab and to each other. A star marks what is adsorbed. Energies are electronic, with no zero-point energy unless they say so. PET-MAD ran with D3 dispersion. The slab is Al48Ti36, with its lowest 48 atoms held, in a cell of 1.37 nm² by 25 Å, with a dipole correction. Its k-mesh is 2×2 shifted for structures and 3×3 for energies, which are extrapolated from a Gaussian smearing of 0.2 eV. Each energy had a search for lower electronic states. rev-vdW-DF2's also tested for a magnet, and the other methods have spin only where it found one. In a bond or a structure the slab's atoms are marked (s) and the layer's (l), and z is from the slab's highest atom under the layer alone. Atoms count as bonded within 1.22 times the sum of their covalent radii plus 0.1 Å, and hollows of different stacking aren't told apart. Wavenumbers are with the slab held still, so by the reduced mass the stretch of a bond to one of its atoms is too low, by up to about half where that atom is much the lighter. The layer is held still too, so the stretch of a heavy atom's bond to one of its light atoms can be several times too low. The layer's copies are spectators, and whatever the equation names is added to them. Every structure has that same count, which stay whole on the slab but are arranged anew, and its energy is taken against the layer alone, as its own search arranged it, which needn't be the lowest way. What is added can squeeze the spectators into the rest of a small cell, which can cost more than on a wide face at this coverage. Only a metal atom that is added, bare or in a complex, may bond to spectators, and not if one of its ligands is their like. Any other bond to one counts as another species, and so as another step. Whether such a layer would form, or last at a process's temperature, isn't tested here. Each reactant and product is at its lowest found, in a cell of its own with the whole layer.", "the_layer_alone_in_rev-vdW-DF2": {"copies_by_their_bonds": {"N to 2 Al and 2 Ti": 7, "N to 2 Al and 1 Ti": 6, "N to 2 Al and 4 Ti": 3, "N to 3 Al and 2 Ti": 2, "N to 3 Al and 3 Ti": 1}, "copies_under_a_slab_atom": 13, "it_rebuilds_the_face": "It moves atoms of the slab by up to about 1.5 Å."}, "search": "The learned potential PET-MAD began 18 scans and 40 guesses with the bonds half made, tried tops in 64 further arrangements of the spectators, and refined the lowest. DFT tried 2 of its lowest paths, and a lower one may exist. Moves between sites, of the spectators too, are taken to be faster than the step.", "known_errors": ["Against 15 barriers of small molecules on Ru, Rh, Ir and NiAl, derived from measurements (three are those of functionals that match molecular beams, one of them RPBE), the mean absolute error was 0.41 eV (46% of the mean size) in rev-vdW-DF2, 0.50 (55%) in r²SCAN+rVV10, 0.35 (39%) in optB88-vdW and 0.16 (18%) in RPBE. On average rev-vdW-DF2 put the 7 from the gas 0.56 eV (77%) too low, the 5 splittings on the surface 0.29 eV (31%) too low and the 3 recombinations 0.28 eV (22%) too high. In rev-vdW-DF2, 29 differences between them of over 0.2 eV (0.87 on average) were 58% off, and 86% had the right sign. So rev-vdW-DF2 missed our pass mark (0.2 eV and 25%, with differences under 50% off and 85% right in sign). RPBE met it. Trends between faces are barely tested. No measured case had a halogen, a precursor or a large ligand, or was on Mo or a silicide.", "That check is of clean faces. Among spectators only two values were checked, water's binding among O on Ru and CO's barrier to burning among O on Rh (with 0.44 of a layer, against the measured 0.5), and the mean absolute error was 0.18 eV (20% of the mean size) in rev-vdW-DF2, 0.33 (37%) in r²SCAN+rVV10, 0.18 (21%) in optB88-vdW and 0.27 (30%) in RPBE. These are too few for a pass.", "A lower arrangement may exist. A fragment that is no step's reactant has seldom had such a start.", "Of 161 random states and tops on covered faces, a search twice as long from another seed found one lower by over 0.1 eV for 29 (18%), by 1.12 eV at most, and only a higher one for 25. It found one for 1 of the 2 that had none.", "In 14 random cases with no spin in the narrower cells, VASP's r²SCAN+rVV10 gave the saddles' heights over their two ends within 0.008 eV of this program's on average (1.0% of their mean size), and 0.04 eV at worst."], "outcome": "The top is a saddle that was converged on DFT's forces, with a negative curvature along its mode. DFT relaxations from its two sides gave the structures before and after it. Those could stop at 0.05 eV/Å, so either may be a shelf and no true minimum.", "top_above_the_reactants_eV": {"covered": {"rev-vdW-DF2": 0.15, "r²SCAN+rVV10": 0.33, "optB88-vdW": 0.19, "RPBE": -0.46, "range": "0.79 eV, 280% of their mean size (0.18 eV without RPBE)"}, "clean": {"rev-vdW-DF2": 0.35, "r²SCAN+rVV10": 0.38, "optB88-vdW": 0.29, "RPBE": 0.51}}, "top_above_the_free_molecule_eV": {"covered": {"rev-vdW-DF2": -2.48, "r²SCAN+rVV10": -2.68, "optB88-vdW": -2.58, "RPBE": -2.51, "range": "0.20 eV, 8% of their mean size (0.20 eV without RPBE)", "signs": "agree"}, "clean": {"rev-vdW-DF2": -1.25, "r²SCAN+rVV10": -1.32, "optB88-vdW": -1.29, "RPBE": -0.39}}, "top_above_the_products_eV": {"covered": {"rev-vdW-DF2": 2.21, "r²SCAN+rVV10": 2.41, "optB88-vdW": 2.49, "RPBE": 1.96, "range": "0.53 eV, 23% of their mean size (0.28 eV without RPBE)"}, "clean": {"rev-vdW-DF2": 2.33, "r²SCAN+rVV10": 2.5, "optB88-vdW": 2.4, "RPBE": 2.18}}, "reaction_energy_eV": {"covered": {"rev-vdW-DF2": -2.06, "r²SCAN+rVV10": -2.08, "optB88-vdW": -2.31, "RPBE": -2.42, "range": "0.36 eV, 16% of their mean size (0.25 eV without RPBE)", "signs": "agree"}, "clean": {"rev-vdW-DF2": -1.97, "r²SCAN+rVV10": -2.12, "optB88-vdW": -2.11, "RPBE": -1.67}}, "rise_of_the_top_from_the_clean_face_eV": {"rev-vdW-DF2": -1.23, "r²SCAN+rVV10": -1.37, "optB88-vdW": -1.29, "RPBE": -2.12, "range": "0.89 eV, 59% of their mean size (0.14 eV without RPBE)", "signs": "agree"}, "rates": {"about": "By transition-state theory, at kT/h over the highest in free energy of the top and the two sides, with no tunnelling, diffusion or count of equivalent paths. Where two fragments meet, a constant is per site, and is to be multiplied by both coverages. The adsorbate's atoms vibrate harmonically on a rigid slab, with imaginary modes and those under 50 cm⁻¹ raised to that, which understates the entropy of what is loosely bound. They leave out the layer's own vibrations and the entropy of its arrangements.", "°C": [200, 300, 400], "forward": {"rev-vdW-DF2_zero_point_change_to_the_top_eV": -0.03, "rev-vdW-DF2_prefactor_over_the_top_at_300_°C_per_s": "6.9e+12", "log10_rate_constant_per_s": {"rev-vdW-DF2": [11.5, 11.7, 11.9], "r²SCAN+rVV10": [9.6, 10.2, 10.6], "optB88-vdW": [11.1, 11.5, 11.7], "RPBE": [13.0, 13.1, 13.1], "range": [3.4, 2.9, 2.5], "range_without_RPBE": [1.9, 1.5, 1.3]}}, "backward": {"rev-vdW-DF2_zero_point_change_to_the_top_eV": -0.04, "rev-vdW-DF2_prefactor_over_the_top_at_300_°C_per_s": "7.9e+12", "log10_rate_constant_per_s": {"rev-vdW-DF2": [-10.3, -6.2, -3.3], "r²SCAN+rVV10": [-12.4, -7.9, -4.8], "optB88-vdW": [-13.3, -8.7, -5.4], "RPBE": [-12.7, -8.1, -4.8], "range": [3.0, 2.5, 2.1], "range_without_RPBE": [3.0, 2.5, 2.1]}}, "from_the_gas": {"about": "Of an ideal gas that is trapped at every collision, and then either leaves or takes this step, on 15 sites a nm². It assumes a free way to where the path begins, which may be a ready hole in the layer, so the real chance may be orders of magnitude lower.", "collisions_per_site_and_s_at_10_Pa": [15000.0, 14000.0, 13000.0], "log10_chance_per_collision_if_the_way_in_is_free": {"rev-vdW-DF2": [0.0, 0.0, 0.0], "r²SCAN+rVV10": [0.0, 0.0, 0.0], "optB88-vdW": [0.0, 0.0, 0.0], "RPBE": [0.0, 0.0, 0.0], "range": [0.0, 0.0, 0.0], "range_without_RPBE": [0.0, 0.0, 0.0]}}}, "in_rev-vdW-DF2": {"apart": {"CO*": "C to 1 Al and 2 Ti; O to 2 Al", "C*": "C to 2 Al and 4 Ti", "O*": "O to 2 Al"}, "along_the_path": {"before": {"eV_against_the_top_on_the_structures_mesh": -0.01, "parting_C1–O2_Å": 1.58, "bonded": "C to 2 Al and 2 Ti; O to 2 Al"}, "top": {"eV_against_the_top_on_the_structures_mesh": 0.0, "parting_C1–O2_Å": 1.66, "bonded": "C to 2 Al and 2 Ti; O to 2 Al"}, "after": {"eV_against_the_top_on_the_structures_mesh": -2.32, "parting_C1–O2_Å": 2.99, "bonded": "C to 3 Al and 2 Ti; O to 2 Al"}}, "at_the_top": {"bonds_to_the_slab_Å": {"C1–Al(s)": [1.99, 2.14], "C1–Ti(s)": [2.1, 2.45], "O2–Al(s)": [1.82, 1.85]}, "own_bonds_Å": {"C1–O2": 1.66}, "bader_charge_e": "not given, as its basins were doubtful", "work_function_eV": {"the_layer_alone": 3.94, "with_it": 3.82}, "wavenumbers_cm-1": "193 334 414 497 537 621", "to_the_nearest_spectators_Å": ["O2–N(l) 2.85", "C1–N(l) 2.93", "C1–N(l) 3.02"], "structure_Å": "C1 0.00 0.00 -0.40; O2 1.45 0.16 0.39; Ti(s) -0.20 -1.95 -1.87; Ti(s) 0.18 0.68 -2.38; Al(s) -1.70 -0.81 0.23; Al(s) -1.27 1.71 -0.18; Al(s) 2.36 -1.11 -0.52; Al(s) 2.48 1.59 -0.17; N(l) 4.11 0.67 -0.49; N(l) -2.68 0.72 0.56; N(l) 1.36 -2.69 -0.69"}}, "notes": ["Where a top lies below the reactants or the products, the barrier is only the rise to the higher of those."], "doubts": ["The barrier to getting through the layer from the gas has no estimate here, and may be what limits this step.", "Some of these results are doubtful; see the notes after them."], "notes_on_the_results": {"doubts": ["CO*, with the layer, moves an atom of the slab by about 1.66 Å, so it doesn't simply lie on the face as that was cut.", "C*, with the layer, moves an atom of the slab by about 2.02 Å, so it doesn't simply lie on the face as that was cut.", "O*, with the layer, moves an atom of the slab by about 2.02 Å, so it doesn't simply lie on the face as that was cut.", "In rev-vdW-DF2 1 of 3 starts of O* didn't stay as they were. The lowest of those moved an atom of the surface by 2.5 Å, 0.10 eV below the given state, which may be short-lived.", "On a rigid slab the saddle has no imaginary mode, so its lowest one is left out of the rates.", "The top, with the layer, moves an atom of the slab by about 1.91 Å, so it doesn't simply lie on the face as that was cut."]}, "run_times": ["a search for a fragment's layers with the learned potential PET-MAD (108 atoms): 4,782 s on 16 vCPUs (AMD EPYC).", "anneals by molecular dynamics, and relaxations with a learned potential, and not DFT (103 atoms): 100 s on one shared H100.", "relaxations with a learned potential, and not DFT (103 atoms): 2 s on one shared H100.", "rev-vdW-DF2 relaxation of a slab in our DFT code, 5 runs (103 atoms): 93 to 137 s each on 16 vCPUs (AMD EPYC).", "rev-vdW-DF2 single point on a slab in our DFT code, with a search for lower electronic states, 6 runs (103 to 105 atoms): 33 to 1,125 s each on 16 vCPUs (AMD EPYC, Intel Xeon).", "a search for a fragment's poses with the learned potential PET-MAD (86 atoms): 202 s on 16 vCPUs (AMD EPYC).", "a search for a step's saddles with the learned potential PET-MAD, 2 runs (86 to 105 atoms): 359 to 2,137 s each on 16 vCPUs (AMD EPYC, Intel Xeon).", "a search for a fragment's poses among spectators with the learned potential PET-MAD (105 atoms): 1,135 s on 16 vCPUs (AMD EPYC).", "rev-vdW-DF2 search for a saddle and its ends in our DFT code, with the learned potential PET-MAD choosing the steps (105 atoms): 2,245 s on 16 vCPUs (Intel Xeon).", "r²SCAN+rVV10 single point on a slab in our DFT code, with a search for lower electronic states, 3 runs (103 to 105 atoms): 114 to 236 s each on 16 vCPUs (AMD EPYC, Intel Xeon).", "optB88-vdW single point on a slab in our DFT code, with a search for lower electronic states, 3 runs (103 to 105 atoms): 75 to 110 s each on 16 vCPUs (AMD EPYC, Intel Xeon).", "RPBE single point on a slab in our DFT code, with a search for lower electronic states, 3 runs (103 to 105 atoms): 40 to 56 s each on 16 vCPUs (AMD EPYC, Intel Xeon).", "rev-vdW-DF2 force constants of an adsorbate by finite differences in our DFT code (105 atoms): 545 s on 16 vCPUs (Intel Xeon)."]}